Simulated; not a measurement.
{"formula": "MgAl2Te2Se2", "space_group": "P1", "property": "refractive index and optical absorption", "method": {"name": "r²SCAN+rVV10 by independent particles, moved to HSE06's gap, without excitons, local fields, phonons or spin–orbit coupling", "program": "dft", "known_error": "In our tests on 54 crystals with direct gaps over 1.2 eV, it missed the refractive index measured below the gap by 3% on average, while Abbe numbers were about a quarter too high, and absorption near the edge was often only half the measured."}, "notes": ["If p, d or f levels of Te form a band edge, spin–orbit coupling mixes them, which can brighten a weak or forbidden transition, though not one that parity forbids, and can shrink the spread between polarisations.", "The onsets share the error of HSE06's gap. In our tests on 150 semiconductors to which it gave 1 to 4 eV, HSE06 missed the measured gap by 0.3 eV on average, and was up to about 1 eV too narrow in ionic ones.", "The remaining notes are on the crystal's structure and ground state.", "The gap in r²SCAN+rVV10 is typically 20 to 30% too narrow, by our tests."], "caution": "Some of these results are doubtful; see the notes after them.", "structure": {"cell": {"a": 5.94, "b": 6.008, "c": 6.936, "alpha": 114.33, "beta": 114.49, "gamma": 90.23}, "sites": [["Mg", "1a", 0, 0, 0], ["Al", "1a", 0.2729, 0.7729, 0.4965], ["Al", "1a", 0.4985, 0.5416, 0.9941], ["Te", "1a", 0.1174, 0.1567, 0.7205], ["Te", "1a", 0.8696, 0.4176, 0.2728], ["Se", "1a", 0.3982, 0.8901, 0.2565], ["Se", "1a", 0.6092, 0.6337, 0.7338]], "relaxed_in": "r²SCAN+rVV10", "starting_structure": "a calculated one from the Open Quantum Materials Database"}, "values": {"refractive_index_at_long_wavelengths": 2.42, "electronic_permittivity": 5.84, "refractive_index_at_589_nm": 2.56, "refractive_index_at_589_nm_by_polarisation": {"at 20° from a": 2.53, "at 13° from b": 2.57, "at 47° from c": 2.59}, "birefringence_at_long_wavelengths": 0.039, "birefringence_at_589_nm": 0.058, "abbe_number": 13, "onset_of_direct_absorption_at_1_per_μm_eV": 3.43, "onset_above_band_gap_eV": 0.36, "onset_of_direct_absorption_at_10_per_μm_eV": 3.75, "direct_absorption_at_589_nm_per_μm": 0, "efficiency_of_an_ideal_solar_cell_0.5_μm_thick_by_direct_absorption_percent": 1.6}, "ground_state": {"method": "r²SCAN+rVV10", "program": "dft", "energy_above_hull_meV_per_atom": 15, "magnetic_order": "none"}, "notes_on_the_results": {"notes": ["Every transition is moved up by 0.42 eV, which makes the least direct gap 3.20 eV, as in HSE06. The band gap in HSE06 is 3.07 eV, and without phonons nothing is absorbed between the two.", "The transition across r²SCAN+rVV10's least direct gap, at Γ, is weak: its Kane energy 2|p|²/m is 0.02 eV, as a mean over polarisations. The first transition at that point whose mean Kane energy is 1 eV or more lies 0.15 eV higher.", "Some polarisation reaches 1 per μm at 3.34 eV, and at 3.58 eV all of them do, a spread of 0.24 eV. The first polarisation lies at 25° from c and the last nearly perpendicular to the ac plane, 80° apart.", "Up to 10 eV, the mean ε₂, smoothed by 0.1 eV, has a peak of 13 at 5.7 eV.", "Sunlight (AM1.5G) offers 1.5 mA/cm² above the band gap of 3.07 eV, of which a film 500 nm thick on a mirror, with no reflection at its front, absorbs 0.6 by direct transitions. With only the radiative loss of a perfect absorber with that gap, a film's efficiency would be 1.6%.", "Spin–orbit coupling, which is left out, narrows the least direct gap by 0.16 eV, and may move the onsets by as much."]}, "run_times": {"this_property": ["HSE06 single point with band energies (7 atoms, 4×4×4 k-mesh, bands at 3 k-points): 29 s on 16 vCPUs (AMD EPYC).", "r²SCAN+rVV10 single point with independent-particle optics, 2 runs (7 atoms, 100 k-points): 47 s (1 k-point for the optics, 16 empty bands) and 6.0 min (37 empty bands, k·p interpolation between the k-points) on 4 vCPUs (AMD EPYC).", "Together these used 35 vCPU-minutes."]}}